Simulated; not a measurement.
{"material": "amorphous B₀.₉P₀.₁O₁.₆ on 4H-SiC", "family": "amorphous insulators on GaN and silicon carbide", "design": {"channel": "4H-SiC", "host": "B", "guest": "P", "share": 0.1, "nitrogen": 0}, "what": "one periodic stack of amorphous B₀.₉P₀.₁O₁.₆ and 4H-SiC(0001), with two interfaces", "formula": "B41C120H24O86P5Si120", "method": "Quenched from the melt with the learned potential PET-MAD, and partly relaxed in r²SCAN with the channel's inner planes held. The barriers use this stack's line-up, HSE06 edges for the channel, and dielectric-dependent PBE0 edges for the vibrating glass. The channel is two mirrored halves, whose backs are capped with hydrogen and face each other across a gap.", "check_against_measurements": {"summary": "Barriers for holes were compared with 18 photoemission values from three groups, mostly of simple oxides on GaN. A change of insulator within one group's values was 0.63 eV off, against 1.03 eV for predicting no change, but among the metal oxides alone it was hardly better than predicting no change. Barriers for electrons failed the same check (1.6 eV off, no better than no change), and oxynitrides, the interface's own dipole and the other properties are unchecked.", "properties": {"barrier for holes": {"bar": "missed, with an error in a change of 0.63 eV, where 0.5 was allowed and predicting no change gives 1.03", "least_change_taken_as_resolved": "0.65 eV"}}, "failed": {"barrier for electrons": "an error in a change of 1.63 eV, against a bar of 0.50 and 1.60 for predicting no change"}}, "known_limit": "Against 12 measured cases on GaN and SiC, ten of this method's conduction edges were within about 0.8 eV, as often high as low. MgO's was about 3 eV too low, and that of an oxide of Al and Ti 1.5 eV too high. So a change in the barrier for electrons between insulators was no better than predicting none.", "caveats": ["By our own rule, a cell is partly crystallised if its cations' strongest Bragg peak is over half a perfect crystal's. Glassy ones have 0.15 to 0.4 of it, and some lie between.", "The hybrid's gaps of these glasses can miss those of real films by about 2 eV either way. Silica's is 9.9 eV against a measured 8.9 (Afanas'ev and Stesmans, 2000), and MgO's barriers on GaN are 2.3 eV for holes and 0.1 for electrons, against a measured 1.2 and 2.8 (Supardan and colleagues, 2019)."], "quench_ps": 13.8, "partly_crystallised": false, "strongest_bragg_peak_of_the_cations": 0.174, "barriers_ev": {"electrons": 4.684, "holes": 2.687}, "r2scan_gap_at_one_k_point_ev": 2.14, "largest_force_left_ev_angstrom": 0.254, "structure_from_learned_potential": {"lattice_angstrom": [[9.228, 5.328, 0.0], [-9.228, 5.328, 0.0], [0.0, 0.0, 46.361]], "sites_fractional": [["Si", 0.001, 0.5006, 0.5915], ["Si", 0.17, 0.8377, 0.5897], ["Si", 0.9983, 0.9981, 0.5886], ["Si", 0.163, 0.3251, 0.5924], ["Si", 0.3311, 0.663, 0.592], ["Si", 0.3387, 0.1733, 0.5879], ["Si", 0.5008, 0.4981, 0.5895], ["Si", 0.6697, 0.8357, 0.5903], ["Si", 0.4914, 0.9992, 0.5924], ["Si", 0.6641, 0.3349, 0.5899], ["Si", 0.8337, 0.6724, 0.5907], ["Si", 0.8332, 0.167, 0.5919], ["C", 0.1674, 0.6674, 0.5779], ["C", 0.3336, 0.0034, 0.576], ["C", 0.1663, 0.1643, 0.5769], ["C", 0.3309, 0.4963, 0.5787], ["C", 0.4991, 0.8335, 0.5796], ["C", 0.5028, 0.3368, 0.5745], ["C", 0.6655, 0.6674, 0.5771], ["C", 0.833, 0.0022, 0.5765], ["C", 0.6639, 0.1653, 0.5791], ["C", 0.8339, 0.5029, 0.5788], ["C", 0.0009, 0.8326, 0.5765], ["C", 0.0, 0.3334, 0.5783], ["Si", 0.1668, 0.6664, 0.5369], ["Si", 0.3336, 0.0007, 0.536], ["Si", 0.1664, 0.1663, 0.5363], ["Si", 0.3323, 0.4991, 0.5372], ["Si", 0.4997, 0.8335, 0.5374], ["Si", 0.5007, 0.334, 0.5353], ["Si", 0.6664, 0.6666, 0.5364], ["Si", 0.833, 0.0007, 0.5363], ["Si", 0.6657, 0.1659, 0.5374], ["Si", 0.8335, 0.5008, 0.5371], ["Si", 0.0002, 0.833, 0.5362], ["Si", 0.0001, 0.3332, 0.5372], ["C", 0.1667, 0.5, 0.5233], ["C", 0.3333, 0.8333, 0.5233], ["C", 0.1667, 1.0, 0.5233], ["C", 0.3333, 0.3333, 0.5233], ["C", 0.5, 0.6667, 0.5233], ["C", 0.5, 0.1667, 0.5233], ["C", 0.6667, 0.5, 0.5233], ["C", 0.8333, 0.8333, 0.5233], ["C", 0.6667, 1.0, 0.5233], ["C", 0.8333, 0.3333, 0.5233], ["C", 0.0, 0.6667, 0.5233], ["C", 0.0, 0.1667, 0.5233], ["Si", 0.1667, 0.5, 0.4825], ["Si", 0.3333, 0.8333, 0.4825], ["Si", 0.1667, 1.0, 0.4825], ["Si", 0.3333, 0.3333, 0.4825], ["Si", 0.5, 0.6667, 0.4825], ["Si", 0.5, 0.1667, 0.4825], ["Si", 0.6667, 0.5, 0.4825], ["Si", 0.8333, 0.8333, 0.4825], ["Si", 0.6667, 1.0, 0.4825], ["Si", 0.8333, 0.3333, 0.4825], ["Si", 0.0, 0.6667, 0.4825], ["Si", 0.0, 0.1667, 0.4825], ["C", 0.1667, 0.6667, 0.4689], ["C", 0.3333, 0.0, 0.4689], ["C", 0.1667, 0.1667, 0.4689], ["C", 0.3333, 0.5, 0.4689], ["C", 0.5, 0.8333, 0.4689], ["C", 0.5, 0.3333, 0.4689], ["C", 0.6667, 0.6667, 0.4689], ["C", 0.8333, 0.0, 0.4689], ["C", 0.6667, 0.1667, 0.4689], ["C", 0.8333, 0.5, 0.4689], ["C", 0.0, 0.8333, 0.4689], ["C", 0.0, 0.3333, 0.4689], ["Si", 0.1667, 0.6667, 0.4282], ["Si", 0.3333, 0.0, 0.4282], ["Si", 0.1667, 0.1667, 0.4282], ["Si", 0.3333, 0.5, 0.4282], ["Si", 0.5, 0.8333, 0.4282], ["Si", 0.5, 0.3333, 0.4282], ["Si", 0.6667, 0.6667, 0.4282], ["Si", 0.8333, 0.0, 0.4282], ["Si", 0.6667, 0.1667, 0.4282], ["Si", 0.8333, 0.5, 0.4282], ["Si", 0.0, 0.8333, 0.4282], ["Si", 0.0, 0.3333, 0.4282], ["C", 1.0, 0.5, 0.4147], ["C", 0.1667, 0.8333, 0.4147], ["C", 0.0, 0.0, 0.4147], ["C", 0.1667, 0.3333, 0.4147], ["C", 0.3333, 0.6667, 0.4147], ["C", 0.3333, 0.1667, 0.4147], ["C", 0.5, 0.5, 0.4147], ["C", 0.6667, 0.8333, 0.4147], ["C", 0.5, 1.0, 0.4147], ["C", 0.6667, 0.3333, 0.4147], ["C", 0.8333, 0.6667, 0.4147], ["C", 0.8333, 0.1667, 0.4147], ["Si", 1.0, 0.5, 0.3739], ["Si", 0.1667, 0.8333, 0.3739], ["Si", 0.0, 0.0, 0.3739], ["Si", 0.1667, 0.3333, 0.3739], ["Si", 0.3333, 0.6667, 0.3739], ["Si", 0.3333, 0.1667, 0.3739], ["Si", 0.5, 0.5, 0.3739], ["Si", 0.6667, 0.8333, 0.3739], ["Si", 0.5, 1.0, 0.3739], ["Si", 0.6667, 0.3333, 0.3739], ["Si", 0.8333, 0.6667, 0.3739], ["Si", 0.8333, 0.1667, 0.3739], ["C", 0.1667, 0.6667, 0.3603], ["C", 0.3333, 0.0, 0.3603], ["C", 0.1667, 0.1667, 0.3603], ["C", 0.3333, 0.5, 0.3603], ["C", 0.5, 0.8333, 0.3603], ["C", 0.5, 0.3333, 0.3603], ["C", 0.6667, 0.6667, 0.3603], ["C", 0.8333, 0.0, 0.3603], ["C", 0.6667, 0.1667, 0.3603], ["C", 0.8333, 0.5, 0.3603], ["C", 0.0, 0.8333, 0.3603], ["C", 0.0, 0.3333, 0.3603], ["H", 0.1667, 0.6667, 0.3372], ["H", 0.3333, 0.0, 0.3372], ["H", 0.1667, 0.1667, 0.3372], ["H", 0.3333, 0.5, 0.3372], ["H", 0.5, 0.8333, 0.3372], ["H", 0.5, 0.3333, 0.3372], ["H", 0.6667, 0.6667, 0.3372], ["H", 0.8333, 0.0, 0.3372], ["H", 0.6667, 0.1667, 0.3372], ["H", 0.8333, 0.5, 0.3372], ["H", 0.0, 0.8333, 0.3372], ["H", 0.0, 0.3333, 0.3372], ["Si", 0.9916, 0.5023, 0.9978], ["Si", 0.1638, 0.8321, 0.9981], ["Si", 0.0061, 0.0037, 0.0028], ["Si", 0.1728, 0.3442, 0.9995], ["Si", 0.3303, 0.6611, 0.9992], ["Si", 0.3371, 0.1747, 0.9986], ["Si", 0.4937, 0.5032, 0.9993], ["Si", 0.6709, 0.8376, 0.0006], ["Si", 0.4993, 0.0025, 0.0064], ["Si", 0.6718, 0.3473, 0.9986], ["Si", 0.8332, 0.6648, 0.0003], ["Si", 0.8362, 0.1666, 1.0], ["C", 0.1652, 0.6674, 0.0118], ["C", 0.3315, 0.0021, 0.0123], ["C", 0.1712, 0.1732, 0.0135], ["C", 0.3337, 0.5038, 0.016], ["C", 0.5003, 0.835, 0.0124], ["C", 0.5015, 0.3377, 0.0127], ["C", 0.6662, 0.6698, 0.0126], ["C", 0.8355, 0.0024, 0.0143], ["C", 0.6682, 0.1711, 0.0114], ["C", 0.8331, 0.5022, 0.0156], ["C", 0.0014, 0.834, 0.0138], ["C", 0.9984, 0.3354, 0.0118], ["Si", 0.1653, 0.6658, 0.0533], ["Si", 0.3321, 0.0001, 0.0545], ["Si", 0.1685, 0.1691, 0.0542], ["Si", 0.333, 0.5002, 0.055], ["Si", 0.4996, 0.8324, 0.0546], ["Si", 0.5002, 0.3349, 0.0536], ["Si", 0.6664, 0.6668, 0.0539], ["Si", 0.834, 0.0004, 0.0549], ["Si", 0.6678, 0.1686, 0.0544], ["Si", 0.8334, 0.5005, 0.0548], ["Si", 0.0003, 0.8324, 0.0543], ["Si", 0.0, 0.3342, 0.0535], ["C", 0.1667, 0.5, 0.0678], ["C", 0.3333, 0.8333, 0.0678], ["C", 0.1667, 1.0, 0.0678], ["C", 0.3333, 0.3333, 0.0678], ["C", 0.5, 0.6667, 0.0678], ["C", 0.5, 0.1667, 0.0678], ["C", 0.6667, 0.5, 0.0678], ["C", 0.8333, 0.8333, 0.0678], ["C", 0.6667, 1.0, 0.0678], ["C", 0.8333, 0.3333, 0.0678], ["C", 0.0, 0.6667, 0.0678], ["C", 0.0, 0.1667, 0.0678], ["Si", 0.1667, 0.5, 0.1086], ["Si", 0.3333, 0.8333, 0.1086], ["Si", 0.1667, 1.0, 0.1086], ["Si", 0.3333, 0.3333, 0.1086], ["Si", 0.5, 0.6667, 0.1086], ["Si", 0.5, 0.1667, 0.1086], ["Si", 0.6667, 0.5, 0.1086], ["Si", 0.8333, 0.8333, 0.1086], ["Si", 0.6667, 1.0, 0.1086], ["Si", 0.8333, 0.3333, 0.1086], ["Si", 0.0, 0.6667, 0.1086], ["Si", 0.0, 0.1667, 0.1086], ["C", 0.1667, 0.6667, 0.1222], ["C", 0.3333, 0.0, 0.1222], ["C", 0.1667, 0.1667, 0.1222], ["C", 0.3333, 0.5, 0.1222], ["C", 0.5, 0.8333, 0.1222], ["C", 0.5, 0.3333, 0.1222], ["C", 0.6667, 0.6667, 0.1222], ["C", 0.8333, 0.0, 0.1222], ["C", 0.6667, 0.1667, 0.1222], ["C", 0.8333, 0.5, 0.1222], ["C", 0.0, 0.8333, 0.1222], ["C", 0.0, 0.3333, 0.1222], ["Si", 0.1667, 0.6667, 0.1629], ["Si", 0.3333, 0.0, 0.1629], ["Si", 0.1667, 0.1667, 0.1629], ["Si", 0.3333, 0.5, 0.1629], ["Si", 0.5, 0.8333, 0.1629], ["Si", 0.5, 0.3333, 0.1629], ["Si", 0.6667, 0.6667, 0.1629], ["Si", 0.8333, 0.0, 0.1629], ["Si", 0.6667, 0.1667, 0.1629], ["Si", 0.8333, 0.5, 0.1629], ["Si", 0.0, 0.8333, 0.1629], ["Si", 0.0, 0.3333, 0.1629], ["C", 1.0, 0.5, 0.1764], ["C", 0.1667, 0.8333, 0.1764], ["C", 0.0, 0.0, 0.1764], ["C", 0.1667, 0.3333, 0.1764], ["C", 0.3333, 0.6667, 0.1764], ["C", 0.3333, 0.1667, 0.1764], ["C", 0.5, 0.5, 0.1764], ["C", 0.6667, 0.8333, 0.1764], ["C", 0.5, 1.0, 0.1764], ["C", 0.6667, 0.3333, 0.1764], ["C", 0.8333, 0.6667, 0.1764], ["C", 0.8333, 0.1667, 0.1764], ["Si", 1.0, 0.5, 0.2172], ["Si", 0.1667, 0.8333, 0.2172], ["Si", 0.0, 0.0, 0.2172], ["Si", 0.1667, 0.3333, 0.2172], ["Si", 0.3333, 0.6667, 0.2172], ["Si", 0.3333, 0.1667, 0.2172], ["Si", 0.5, 0.5, 0.2172], ["Si", 0.6667, 0.8333, 0.2172], ["Si", 0.5, 1.0, 0.2172], ["Si", 0.6667, 0.3333, 0.2172], ["Si", 0.8333, 0.6667, 0.2172], ["Si", 0.8333, 0.1667, 0.2172], ["C", 0.1667, 0.6667, 0.2308], ["C", 0.3333, 0.0, 0.2308], ["C", 0.1667, 0.1667, 0.2308], ["C", 0.3333, 0.5, 0.2308], ["C", 0.5, 0.8333, 0.2308], ["C", 0.5, 0.3333, 0.2308], ["C", 0.6667, 0.6667, 0.2308], ["C", 0.8333, 0.0, 0.2308], ["C", 0.6667, 0.1667, 0.2308], ["C", 0.8333, 0.5, 0.2308], ["C", 0.0, 0.8333, 0.2308], ["C", 0.0, 0.3333, 0.2308], ["H", 0.1667, 0.6667, 0.2539], ["H", 0.3333, 0.0, 0.2539], ["H", 0.1667, 0.1667, 0.2539], ["H", 0.3333, 0.5, 0.2539], ["H", 0.5, 0.8333, 0.2539], ["H", 0.5, 0.3333, 0.2539], ["H", 0.6667, 0.6667, 0.2539], ["H", 0.8333, 0.0, 0.2539], ["H", 0.6667, 0.1667, 0.2539], ["H", 0.8333, 0.5, 0.2539], ["H", 0.0, 0.8333, 0.2539], ["H", 0.0, 0.3333, 0.2539], ["O", 0.1554, 0.2918, 0.6262], ["B", 0.3521, 0.1974, 0.9347], ["P", 0.8402, 0.8474, 0.6396], ["O", 0.737, 0.6032, 0.6865], ["O", 0.29, 0.6723, 0.8689], ["O", 0.672, 0.7792, 0.7742], ["O", 0.7735, 0.206, 0.6728], ["B", 0.5243, 0.4929, 0.8786], ["O", 0.0292, 0.6709, 0.7957], ["O", 0.3336, 0.0262, 0.871], ["O", 0.1866, 0.1601, 0.6657], ["O", 0.0632, 0.9182, 0.9257], ["O", 0.7495, 0.9624, 0.8783], ["O", 0.4059, 0.7437, 0.6764], ["O", 0.65, 0.3623, 0.8171], ["O", 0.0171, 0.929, 0.7669], ["B", 0.1844, 0.6651, 0.8516], ["B", 0.9208, 0.5481, 0.8561], ["O", 0.0854, 0.1681, 0.7512], ["B", 0.3155, 0.9569, 0.639], ["O", 0.825, 0.1377, 0.9635], ["B", 0.0182, 0.56, 0.6531], ["B", 0.195, 0.2426, 0.7705], ["O", 0.8317, 0.1625, 0.6266], ["O", 0.9219, 0.6769, 0.853], ["O", 0.1974, 0.3779, 0.9657], ["O", 0.6412, 0.3404, 0.6251], ["B", 0.6711, 0.3527, 0.7188], ["O", 0.9588, 0.5051, 0.9639], ["B", 0.2592, 0.1679, 0.8154], ["O", 0.9747, 0.9775, 0.6238], ["O", 0.7494, 0.736, 0.7285], ["O", 0.8941, 0.8781, 0.8555], ["O", 0.2293, 0.0559, 0.7076], ["B", 0.8525, 0.9782, 0.8587], ["B", 0.1423, 0.7845, 0.8096], ["O", 0.7167, 0.4952, 0.7738], ["O", 0.3705, 0.2071, 0.6227], ["B", 0.4872, 0.7304, 0.6986], ["O", 0.8703, 0.4196, 0.7941], ["O", 0.8522, 0.8711, 0.6705], ["O", 0.1464, 0.1594, 0.8309], ["B", 0.4214, 0.1397, 0.8532], ["O", 0.8452, 0.9738, 0.746], ["O", 0.5747, 0.3787, 0.7329], ["O", 0.6958, 0.3776, 0.9645], ["B", 0.9846, 0.0243, 0.7541], ["O", 0.3038, 0.0156, 0.6633], ["O", 0.0026, 0.4977, 0.6264], ["B", 0.7455, 0.4265, 0.7952], ["O", 0.6993, 0.8396, 0.6256], ["O", 0.6068, 0.4792, 0.8996], ["O", 0.3454, 0.1682, 0.9638], ["O", 0.5449, 0.9987, 0.7577], ["B", 0.9907, 0.9675, 0.9407], ["O", 0.5072, 0.4771, 0.625], ["B", 0.2402, 0.0815, 0.6785], ["O", 0.6853, 0.8644, 0.9643], ["O", 0.0482, 0.5483, 0.8549], ["B", 0.2804, 0.984, 0.724], ["O", 0.1697, 0.8409, 0.963], ["B", 0.3306, 0.3958, 0.9101], ["B", 0.7513, 0.8275, 0.7495], ["B", 0.5362, 0.6412, 0.8357], ["O", 0.1517, 0.6257, 0.6661], ["O", 0.22, 0.7705, 0.8314], ["O", 0.0338, 0.2867, 0.8103], ["B", 0.4341, 0.7648, 0.8665], ["O", 0.2837, 0.2636, 0.9232], ["O", 0.8257, 0.5264, 0.9231], ["B", 0.6033, 0.4677, 0.756], ["O", 0.5233, 0.5326, 0.7601], ["O", 0.3277, 0.6555, 0.6271], ["O", 0.8838, 0.9884, 0.9274], ["O", 0.8342, 0.6464, 0.966], ["B", 0.1627, 0.8784, 0.9352], ["O", 0.4986, 0.875, 0.8863], ["B", 0.8291, 0.5122, 0.9535], ["P", 0.5077, 0.9408, 0.7288], ["B", 0.8715, 0.7522, 0.8685], ["O", 0.2561, 0.8877, 0.9143], ["O", 0.2729, 0.4706, 0.6681], ["O", 0.181, 0.9186, 0.8001], ["B", 0.8232, 0.5452, 0.6891], ["O", 0.2297, 0.3816, 0.7765], ["O", 0.8369, 0.7081, 0.6259], ["B", 0.6388, 0.9461, 0.8938], ["O", 0.3774, 0.4165, 0.8814], ["B", 0.1196, 0.2274, 0.6538], ["O", 0.5173, 0.6016, 0.8078], ["O", 0.3727, 0.171, 0.8288], ["B", 0.7505, 0.5692, 0.9067], ["O", 0.6254, 0.2155, 0.7104], ["O", 0.5135, 0.7493, 0.8452], ["O", 0.9064, 0.0992, 0.8421], ["B", 0.6726, 0.334, 0.8448], ["O", 0.6632, 0.0034, 0.9225], ["O", 0.3407, 0.6434, 0.9651], ["B", 0.1289, 0.3941, 0.7921], ["O", 0.5671, 0.6714, 0.6919], ["O", 0.811, 0.4574, 0.7115], ["O", 0.4763, 0.7786, 0.7256], ["B", 0.3371, 0.0187, 0.9002], ["B", 0.0068, 0.5339, 0.7931], ["O", 0.9074, 0.5615, 0.6656], ["O", 0.4134, 0.1402, 0.9169], ["B", 0.1477, 0.9394, 0.7725], ["B", 0.0317, 0.1815, 0.8273], ["O", 0.4642, 0.5028, 0.9654], ["P", 0.288, 0.6095, 0.6599], ["O", 0.7979, 0.4182, 0.8592], ["O", 0.5661, 0.2182, 0.8594], ["O", 0.2625, 0.1812, 0.7853], ["B", 0.8691, 0.192, 0.6555], ["O", 0.1241, 0.5179, 0.7888], ["O", 0.1888, 0.8574, 0.6246], ["O", 0.4981, 0.329, 0.6701], ["O", 0.5851, 0.5747, 0.8543], ["O", 0.3783, 0.9455, 0.7131], ["B", 0.6834, 0.1477, 0.6955], ["B", 0.3325, 0.5078, 0.9545], ["P", 0.7663, 0.9999, 0.9449], ["O", 0.2364, 0.9421, 0.7512], ["O", 0.45, 0.9902, 0.627], ["O", 0.0161, 0.0096, 0.9682], ["O", 0.3351, 0.5077, 0.9239], ["O", 0.9955, 0.2124, 0.6661], ["B", 0.6878, 0.6745, 0.7031], ["B", 0.5707, 0.6395, 0.7808], ["O", 0.8132, 0.709, 0.895], ["P", 0.5035, 0.3387, 0.639], ["O", 0.6308, 0.0061, 0.7039]]}, "structure_after_r2scan": {"lattice_angstrom": [[9.228, 5.328, 0.0], [-9.228, 5.328, 0.0], [0.0, 0.0, 46.361]], "sites_fractional": [["Si", 0.0012, 0.4996, 0.5921], ["Si", 0.1697, 0.8365, 0.5901], ["Si", 0.9978, 0.9962, 0.5889], ["Si", 0.163, 0.3227, 0.593], ["Si", 0.3311, 0.6614, 0.5922], ["Si", 0.3384, 0.1715, 0.5884], ["Si", 0.5003, 0.4962, 0.5898], ["Si", 0.6692, 0.8336, 0.5904], ["Si", 0.4913, 0.9972, 0.5926], ["Si", 0.6641, 0.333, 0.5902], ["Si", 0.8332, 0.6696, 0.5905], ["Si", 0.8334, 0.165, 0.5919], ["C", 0.1674, 0.6663, 0.5783], ["C", 0.3335, 0.002, 0.5762], ["C", 0.1661, 0.1625, 0.5771], ["C", 0.3304, 0.4947, 0.579], ["C", 0.4989, 0.8318, 0.5796], ["C", 0.5026, 0.335, 0.5748], ["C", 0.665, 0.6654, 0.5771], ["C", 0.8327, 0.0004, 0.5765], ["C", 0.6641, 0.164, 0.5793], ["C", 0.8339, 0.5008, 0.5789], ["C", 0.0007, 0.8312, 0.5766], ["C", 0.0005, 0.3325, 0.5787], ["Si", 0.1668, 0.6662, 0.5372], ["Si", 0.3335, 0.0005, 0.5362], ["Si", 0.1663, 0.1658, 0.5366], ["Si", 0.3322, 0.4986, 0.5374], ["Si", 0.4998, 0.8333, 0.5376], ["Si", 0.5006, 0.3337, 0.5355], ["Si", 0.6662, 0.6662, 0.5366], ["Si", 0.8331, 0.0004, 0.5364], ["Si", 0.6656, 0.1656, 0.5375], ["Si", 0.8335, 0.5004, 0.5372], ["Si", 0.0004, 0.8328, 0.5363], ["Si", 0.0004, 0.3332, 0.5375], ["C", 0.1667, 0.5, 0.5233], ["C", 0.3333, 0.8333, 0.5233], ["C", 0.1667, 1.0, 0.5233], ["C", 0.3333, 0.3333, 0.5233], ["C", 0.5, 0.6667, 0.5233], ["C", 0.5, 0.1667, 0.5233], ["C", 0.6667, 0.5, 0.5233], ["C", 0.8333, 0.8333, 0.5233], ["C", 0.6667, 1.0, 0.5233], ["C", 0.8333, 0.3333, 0.5233], ["C", 0.0, 0.6667, 0.5233], ["C", 0.0, 0.1667, 0.5233], ["Si", 0.1667, 0.5, 0.4825], ["Si", 0.3333, 0.8333, 0.4825], ["Si", 0.1667, 1.0, 0.4825], ["Si", 0.3333, 0.3333, 0.4825], ["Si", 0.5, 0.6667, 0.4825], ["Si", 0.5, 0.1667, 0.4825], ["Si", 0.6667, 0.5, 0.4825], ["Si", 0.8333, 0.8333, 0.4825], ["Si", 0.6667, 1.0, 0.4825], ["Si", 0.8333, 0.3333, 0.4825], ["Si", 0.0, 0.6667, 0.4825], ["Si", 0.0, 0.1667, 0.4825], ["C", 0.1667, 0.6667, 0.4689], ["C", 0.3333, 0.0, 0.4689], ["C", 0.1667, 0.1667, 0.4689], ["C", 0.3333, 0.5, 0.4689], ["C", 0.5, 0.8333, 0.4689], ["C", 0.5, 0.3333, 0.4689], ["C", 0.6667, 0.6667, 0.4689], ["C", 0.8333, 0.0, 0.4689], ["C", 0.6667, 0.1667, 0.4689], ["C", 0.8333, 0.5, 0.4689], ["C", 0.0, 0.8333, 0.4689], ["C", 0.0, 0.3333, 0.4689], ["Si", 0.1667, 0.6667, 0.4282], ["Si", 0.3333, 0.0, 0.4282], ["Si", 0.1667, 0.1667, 0.4282], ["Si", 0.3333, 0.5, 0.4282], ["Si", 0.5, 0.8333, 0.4282], ["Si", 0.5, 0.3333, 0.4282], ["Si", 0.6667, 0.6667, 0.4282], ["Si", 0.8333, 0.0, 0.4282], ["Si", 0.6667, 0.1667, 0.4282], ["Si", 0.8333, 0.5, 0.4282], ["Si", 0.0, 0.8333, 0.4282], ["Si", 0.0, 0.3333, 0.4282], ["C", 1.0, 0.5, 0.4147], ["C", 0.1667, 0.8333, 0.4147], ["C", 0.0, 0.0, 0.4147], ["C", 0.1667, 0.3333, 0.4147], ["C", 0.3333, 0.6667, 0.4147], ["C", 0.3333, 0.1667, 0.4147], ["C", 0.5, 0.5, 0.4147], ["C", 0.6667, 0.8333, 0.4147], ["C", 0.5, 1.0, 0.4147], ["C", 0.6667, 0.3333, 0.4147], ["C", 0.8333, 0.6667, 0.4147], ["C", 0.8333, 0.1667, 0.4147], ["Si", 1.0, 0.5, 0.3739], ["Si", 0.1667, 0.8333, 0.3739], ["Si", 0.0, 0.0, 0.3739], ["Si", 0.1667, 0.3333, 0.3739], ["Si", 0.3333, 0.6667, 0.3739], ["Si", 0.3333, 0.1667, 0.3739], ["Si", 0.5, 0.5, 0.3739], ["Si", 0.6667, 0.8333, 0.3739], ["Si", 0.5, 1.0, 0.3739], ["Si", 0.6667, 0.3333, 0.3739], ["Si", 0.8333, 0.6667, 0.3739], ["Si", 0.8333, 0.1667, 0.3739], ["C", 0.1667, 0.6667, 0.3603], ["C", 0.3333, 0.0, 0.3603], ["C", 0.1667, 0.1667, 0.3603], ["C", 0.3333, 0.5, 0.3603], ["C", 0.5, 0.8333, 0.3603], ["C", 0.5, 0.3333, 0.3603], ["C", 0.6667, 0.6667, 0.3603], ["C", 0.8333, 0.0, 0.3603], ["C", 0.6667, 0.1667, 0.3603], ["C", 0.8333, 0.5, 0.3603], ["C", 0.0, 0.8333, 0.3603], ["C", 0.0, 0.3333, 0.3603], ["H", 0.1667, 0.6667, 0.3372], ["H", 0.3333, 0.0, 0.3372], ["H", 0.1667, 0.1667, 0.3372], ["H", 0.3333, 0.5, 0.3372], ["H", 0.5, 0.8333, 0.3372], ["H", 0.5, 0.3333, 0.3372], ["H", 0.6667, 0.6667, 0.3372], ["H", 0.8333, 0.0, 0.3372], ["H", 0.6667, 0.1667, 0.3372], ["H", 0.8333, 0.5, 0.3372], ["H", 0.0, 0.8333, 0.3372], ["H", 0.0, 0.3333, 0.3372], ["Si", 0.9922, 0.5005, 0.9983], ["Si", 0.1636, 0.8304, 0.9988], ["Si", 0.0056, 0.0025, 0.0024], ["Si", 0.171, 0.3425, 0.9999], ["Si", 0.3299, 0.6604, 0.9994], ["Si", 0.3367, 0.172, 0.9992], ["Si", 0.4926, 0.5008, 0.9995], ["Si", 0.6695, 0.8355, 0.0007], ["Si", 0.4982, 0.0011, 0.0065], ["Si", 0.6714, 0.3454, 0.9988], ["Si", 0.8324, 0.6634, 0.0003], ["Si", 0.8342, 0.1637, 0.9995], ["C", 0.165, 0.6658, 0.0122], ["C", 0.3306, 0.0001, 0.013], ["C", 0.1705, 0.1719, 0.0134], ["C", 0.3329, 0.5023, 0.0162], ["C", 0.4996, 0.8338, 0.0126], ["C", 0.5012, 0.3362, 0.0129], ["C", 0.6653, 0.6681, 0.0126], ["C", 0.8349, 0.0006, 0.0141], ["C", 0.6676, 0.1695, 0.0115], ["C", 0.833, 0.5012, 0.0158], ["C", 0.0004, 0.8331, 0.0137], ["C", 0.9964, 0.3325, 0.0119], ["Si", 0.1653, 0.6654, 0.0534], ["Si", 0.332, 0.9997, 0.0547], ["Si", 0.1685, 0.1689, 0.054], ["Si", 0.3329, 0.4999, 0.055], ["Si", 0.4994, 0.8322, 0.0547], ["Si", 0.5002, 0.3347, 0.0536], ["Si", 0.6663, 0.6664, 0.0537], ["Si", 0.8341, 0.0001, 0.0546], ["Si", 0.6675, 0.1682, 0.0543], ["Si", 0.8332, 0.5004, 0.0547], ["Si", 0.9999, 0.8321, 0.0542], ["Si", 0.9994, 0.3333, 0.0534], ["C", 0.1667, 0.5, 0.0678], ["C", 0.3333, 0.8333, 0.0678], ["C", 0.1667, 1.0, 0.0678], ["C", 0.3333, 0.3333, 0.0678], ["C", 0.5, 0.6667, 0.0678], ["C", 0.5, 0.1667, 0.0678], ["C", 0.6667, 0.5, 0.0678], ["C", 0.8333, 0.8333, 0.0678], ["C", 0.6667, 1.0, 0.0678], ["C", 0.8333, 0.3333, 0.0678], ["C", 0.0, 0.6667, 0.0678], ["C", 0.0, 0.1667, 0.0678], ["Si", 0.1667, 0.5, 0.1086], ["Si", 0.3333, 0.8333, 0.1086], ["Si", 0.1667, 1.0, 0.1086], ["Si", 0.3333, 0.3333, 0.1086], ["Si", 0.5, 0.6667, 0.1086], ["Si", 0.5, 0.1667, 0.1086], ["Si", 0.6667, 0.5, 0.1086], ["Si", 0.8333, 0.8333, 0.1086], ["Si", 0.6667, 1.0, 0.1086], ["Si", 0.8333, 0.3333, 0.1086], ["Si", 0.0, 0.6667, 0.1086], ["Si", 0.0, 0.1667, 0.1086], ["C", 0.1667, 0.6667, 0.1222], ["C", 0.3333, 0.0, 0.1222], ["C", 0.1667, 0.1667, 0.1222], ["C", 0.3333, 0.5, 0.1222], ["C", 0.5, 0.8333, 0.1222], ["C", 0.5, 0.3333, 0.1222], ["C", 0.6667, 0.6667, 0.1222], ["C", 0.8333, 0.0, 0.1222], ["C", 0.6667, 0.1667, 0.1222], ["C", 0.8333, 0.5, 0.1222], ["C", 0.0, 0.8333, 0.1222], ["C", 0.0, 0.3333, 0.1222], ["Si", 0.1667, 0.6667, 0.1629], ["Si", 0.3333, 0.0, 0.1629], ["Si", 0.1667, 0.1667, 0.1629], ["Si", 0.3333, 0.5, 0.1629], ["Si", 0.5, 0.8333, 0.1629], ["Si", 0.5, 0.3333, 0.1629], ["Si", 0.6667, 0.6667, 0.1629], ["Si", 0.8333, 0.0, 0.1629], ["Si", 0.6667, 0.1667, 0.1629], ["Si", 0.8333, 0.5, 0.1629], ["Si", 0.0, 0.8333, 0.1629], ["Si", 0.0, 0.3333, 0.1629], ["C", 1.0, 0.5, 0.1764], ["C", 0.1667, 0.8333, 0.1764], ["C", 0.0, 0.0, 0.1764], ["C", 0.1667, 0.3333, 0.1764], ["C", 0.3333, 0.6667, 0.1764], ["C", 0.3333, 0.1667, 0.1764], ["C", 0.5, 0.5, 0.1764], ["C", 0.6667, 0.8333, 0.1764], ["C", 0.5, 1.0, 0.1764], ["C", 0.6667, 0.3333, 0.1764], ["C", 0.8333, 0.6667, 0.1764], ["C", 0.8333, 0.1667, 0.1764], ["Si", 1.0, 0.5, 0.2172], ["Si", 0.1667, 0.8333, 0.2172], ["Si", 0.0, 0.0, 0.2172], ["Si", 0.1667, 0.3333, 0.2172], ["Si", 0.3333, 0.6667, 0.2172], ["Si", 0.3333, 0.1667, 0.2172], ["Si", 0.5, 0.5, 0.2172], ["Si", 0.6667, 0.8333, 0.2172], ["Si", 0.5, 1.0, 0.2172], ["Si", 0.6667, 0.3333, 0.2172], ["Si", 0.8333, 0.6667, 0.2172], ["Si", 0.8333, 0.1667, 0.2172], ["C", 0.1667, 0.6667, 0.2308], ["C", 0.3333, 0.0, 0.2308], ["C", 0.1667, 0.1667, 0.2308], ["C", 0.3333, 0.5, 0.2308], ["C", 0.5, 0.8333, 0.2308], ["C", 0.5, 0.3333, 0.2308], ["C", 0.6667, 0.6667, 0.2308], ["C", 0.8333, 0.0, 0.2308], ["C", 0.6667, 0.1667, 0.2308], ["C", 0.8333, 0.5, 0.2308], ["C", 0.0, 0.8333, 0.2308], ["C", 0.0, 0.3333, 0.2308], ["H", 0.1667, 0.6667, 0.2539], ["H", 0.3333, 0.0, 0.2539], ["H", 0.1667, 0.1667, 0.2539], ["H", 0.3333, 0.5, 0.2539], ["H", 0.5, 0.8333, 0.2539], ["H", 0.5, 0.3333, 0.2539], ["H", 0.6667, 0.6667, 0.2539], ["H", 0.8333, 0.0, 0.2539], ["H", 0.6667, 0.1667, 0.2539], ["H", 0.8333, 0.5, 0.2539], ["H", 0.0, 0.8333, 0.2539], ["H", 0.0, 0.3333, 0.2539], ["O", 0.1565, 0.2857, 0.6267], ["B", 0.3499, 0.1943, 0.936], ["P", 0.8381, 0.8406, 0.6393], ["O", 0.7525, 0.6031, 0.6937], ["O", 0.3229, 0.6339, 0.8603], ["O", 0.7186, 0.8019, 0.7753], ["O", 0.7649, 0.1785, 0.6728], ["B", 0.5181, 0.4508, 0.8802], ["O", 0.0578, 0.667, 0.8007], ["O", 0.387, 0.0211, 0.8734], ["O", 0.1901, 0.1566, 0.667], ["O", 0.0636, 0.9096, 0.9264], ["O", 0.7622, 0.9739, 0.8761], ["O", 0.4153, 0.7342, 0.6764], ["O", 0.7105, 0.3371, 0.8181], ["O", 0.0448, 0.9525, 0.7727], ["B", 0.2147, 0.6571, 0.8518], ["B", 0.9582, 0.5698, 0.8617], ["O", 0.1274, 0.1988, 0.7599], ["B", 0.3164, 0.9553, 0.6393], ["O", 0.8196, 0.1306, 0.9629], ["B", 0.023, 0.5612, 0.6541], ["B", 0.2423, 0.2608, 0.7784], ["O", 0.8341, 0.1576, 0.6264], ["O", 0.9794, 0.7073, 0.864], ["O", 0.1927, 0.3809, 0.9664], ["O", 0.6416, 0.3385, 0.6255], ["B", 0.6686, 0.327, 0.7183], ["O", 0.9606, 0.5035, 0.9644], ["B", 0.3069, 0.1686, 0.8208], ["O", 0.9731, 0.9728, 0.6242], ["O", 0.7826, 0.786, 0.7265], ["O", 0.9363, 0.8997, 0.8658], ["O", 0.2351, 0.053, 0.7091], ["B", 0.8926, 0.999, 0.8655], ["B", 0.1692, 0.7875, 0.8138], ["O", 0.753, 0.466, 0.7746], ["O", 0.3712, 0.2033, 0.6233], ["B", 0.4887, 0.7172, 0.6999], ["O", 0.9289, 0.4155, 0.7926], ["O", 0.8478, 0.8592, 0.6703], ["O", 0.1996, 0.1606, 0.8382], ["B", 0.4738, 0.1364, 0.8559], ["O", 0.8874, 0.0114, 0.7497], ["O", 0.5877, 0.3567, 0.7364], ["O", 0.6977, 0.3754, 0.9648], ["B", 0.0215, 0.0551, 0.7601], ["O", 0.3065, 0.0122, 0.6642], ["O", 0.004, 0.4991, 0.6271], ["B", 0.7958, 0.406, 0.7952], ["O", 0.6983, 0.8353, 0.6257], ["O", 0.6004, 0.4581, 0.9034], ["O", 0.3487, 0.1584, 0.9646], ["O", 0.5453, 0.9809, 0.7582], ["B", 0.9908, 0.9611, 0.9409], ["O", 0.5062, 0.474, 0.6252], ["B", 0.2436, 0.0772, 0.6797], ["O", 0.6823, 0.8589, 0.9644], ["O", 0.0756, 0.5529, 0.8585], ["B", 0.286, 0.982, 0.726], ["O", 0.1711, 0.8362, 0.9638], ["B", 0.3249, 0.3868, 0.9118], ["B", 0.7913, 0.8639, 0.7502], ["B", 0.5827, 0.6028, 0.8372], ["O", 0.1579, 0.6241, 0.6667], ["O", 0.2477, 0.7776, 0.8359], ["O", 0.1168, 0.3254, 0.8243], ["B", 0.4655, 0.7247, 0.8649], ["O", 0.2758, 0.2595, 0.9273], ["O", 0.8318, 0.5239, 0.9234], ["B", 0.6439, 0.4576, 0.7579], ["O", 0.5986, 0.5553, 0.7601], ["O", 0.3298, 0.6538, 0.6274], ["O", 0.8806, 0.9766, 0.9277], ["O", 0.834, 0.6435, 0.9661], ["B", 0.1683, 0.8768, 0.9361], ["O", 0.5087, 0.8326, 0.8853], ["B", 0.8318, 0.5096, 0.9537], ["P", 0.4998, 0.92, 0.7296], ["B", 0.9009, 0.7646, 0.8756], ["O", 0.2692, 0.893, 0.9164], ["O", 0.2726, 0.464, 0.6679], ["O", 0.2018, 0.9187, 0.8036], ["B", 0.828, 0.5348, 0.6913], ["O", 0.2922, 0.4017, 0.7865], ["O", 0.8357, 0.7021, 0.6259], ["B", 0.646, 0.9291, 0.8923], ["O", 0.3735, 0.3952, 0.8838], ["B", 0.1207, 0.22, 0.6543], ["O", 0.6154, 0.6099, 0.8091], ["O", 0.4223, 0.1658, 0.8316], ["B", 0.7452, 0.5549, 0.9075], ["O", 0.6105, 0.1895, 0.7086], ["O", 0.5671, 0.7083, 0.8506], ["O", 0.9745, 0.1326, 0.8537], ["B", 0.7196, 0.3381, 0.8473], ["O", 0.6619, 0.9902, 0.921], ["O", 0.3421, 0.6438, 0.9654], ["B", 0.198, 0.4209, 0.8032], ["O", 0.5764, 0.6653, 0.6951], ["O", 0.8076, 0.4259, 0.7094], ["O", 0.4624, 0.7567, 0.7267], ["B", 0.3571, 0.0203, 0.9017], ["B", 0.0559, 0.5387, 0.7972], ["O", 0.9158, 0.5654, 0.6677], ["O", 0.4133, 0.1483, 0.9164], ["B", 0.1709, 0.9508, 0.7767], ["B", 0.1003, 0.2056, 0.8384], ["O", 0.4591, 0.4972, 0.9657], ["P", 0.292, 0.6049, 0.66], ["O", 0.8236, 0.4513, 0.8626], ["O", 0.6167, 0.222, 0.8629], ["O", 0.3016, 0.1862, 0.791], ["B", 0.8668, 0.1776, 0.6555], ["O", 0.1839, 0.5389, 0.7981], ["O", 0.1888, 0.8579, 0.625], ["O", 0.5005, 0.3301, 0.6704], ["O", 0.5756, 0.4914, 0.853], ["O", 0.3699, 0.9266, 0.7147], ["B", 0.6719, 0.1213, 0.6949], ["B", 0.3294, 0.5065, 0.9547], ["P", 0.7626, 0.9921, 0.9444], ["O", 0.255, 0.9557, 0.7542], ["O", 0.4499, 0.9873, 0.6272], ["O", 0.0202, 0.0121, 0.9678], ["O", 0.3302, 0.5029, 0.924], ["O", 0.994, 0.2006, 0.6663], ["B", 0.7073, 0.6892, 0.7057], ["B", 0.6436, 0.6578, 0.7817], ["O", 0.7946, 0.6911, 0.8951], ["P", 0.5039, 0.3367, 0.6393], ["O", 0.6229, 0.9824, 0.7047]]}, "definitions": "The barrier for holes is the channel's valence edge less the insulator's, and that for electrons is the insulator's conduction edge less the channel's. By our own rule, the glass's valence edge passes over one filled level for every 20 anions, which in oxides usually puts it 0.2 to 0.7 eV under the highest, and with nitrogen can put it further. Its conduction edge passes over up to as many empty levels that are spread over fewer than ten atoms.", "run_times": ["r²SCAN and HSE06 on the channel's crystal (8 atoms): 8 s on 16 vCPUs (Intel Xeon).", "melt, quench and vibrations of the glass with PET-MAD, 6 runs (130 atoms): 2,866 to 3,003 s each on 4 vCPUs (AMD EPYC).", "r²SCAN relaxation of the glass in the DFT code, with no result: 2,467 s on 16 vCPUs (Intel Xeon).", "r²SCAN relaxation of the glass in the DFT code, 5 runs (130 atoms): 525 to 730 s each on 16 vCPUs (AMD EPYC, Intel Xeon).", "levels of the glass in the DFT code, once with HSE06 and twice with dielectric-dependent PBE0, 5 runs (130 atoms): 299 to 601 s each on 16 vCPUs (AMD EPYC, Intel Xeon).", "melt and quench of the insulator on the channel with PET-MAD, 10 runs (300 atoms): 768 to 2,213 s each on 16 vCPUs (AMD EPYC, Intel Xeon).", "r²SCAN relaxation of the stack in the DFT code, 10 runs (396 atoms): 282 to 508 s each on 16 vCPUs (AMD EPYC, Intel Xeon)."]}